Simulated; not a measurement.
{"formula": "BiCu2S3", "space_group": "Fdd2", "property": "band gap", "method": {"name": "HSE06, without phonons or spin–orbit coupling", "program": "dft", "known_error": "In our tests HSE06 closed several narrow gaps, of up to 0.3 eV, and an optical one of 0.75 eV. A zero can also be false where the real crystal has a lower symmetry."}, "notes": ["The calculation keeps the crystal's symmetry, so it could miss a gap that needs orbitals or charges to order, or atoms to pair."], "values": {"band_gap_eV": 0.0, "band_gap_with_spin_orbit_eV": null}, "structure": {"cell": {"a": 7.439, "b": 25.914, "c": 10.384}, "sites": [["Bi", "16b", 0.0302, 0.1762, 0], ["Cu", "8a", 0, 0, 0.4637], ["Cu", "8a", 0, 0, 0.9767], ["Cu", "16b", 0.002, 0.3411, 0.9723], ["S", "16b", 0.0064, 0.2707, 0.1041], ["S", "16b", 0.0015, 0.4278, 0.6017], ["S", "16b", 0.0269, 0.0796, 0.5689]], "relaxed_in": "r²SCAN", "starting_structure": "a calculated one from the Alexandria database"}, "ground_state": {"method": "r²SCAN", "program": "dft", "energy_above_hull_meV_per_atom": 62, "band_gap_eV": 0.0, "band_gap_with_spin_orbit_eV": 0.0, "magnetic_order": "none"}, "notes_on_the_results": {"notes": ["HSE06 with spin–orbit coupling wasn't run, since so plain a metal would have no gap with it either."]}, "run_times": {"this_property": ["HSE06 single point with band energies (24 atoms, 48 k-points, bands at 6 k-points): 84 s on 32 vCPUs (AMD EPYC).", "HSE06 single point (24 atoms, 48 k-points): 52 s on 32 vCPUs (AMD EPYC).", "Together these used 73 vCPU-minutes."]}}